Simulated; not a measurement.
{"formula": "V2Pd4Cu3", "space_group": "C2/m", "property": "plasma frequency and Fermi velocity", "method": {"name": "r²SCAN", "program": "The DFT code and BoltzTraP2 26.3.1", "known_error": "In our tests on 28 metals, its plasma frequencies missed the measured ones by 13% in the median and were mostly too high, most of all in the magnets Fe and FeSn, at 1.7 and 2.6 times the measured."}, "notes": ["BoltzTraP2 interpolated the bands from 9882 irreducible k-points. The sums over the Fermi surface are at 300 K, without spin–orbit coupling, averaged over magnetic domains. The plasma frequency is Drude's, unscreened. All electrons are taken to have one mean free path λ, which isn't calculated. Correlations that make electrons heavier are left out.", "These are the figures of the magnetic order that is given, and can change much with that order.", "The remaining notes are on the crystal's structure and ground state.", "r²SCAN can give a metal moments that are too large, or that the real one lacks, and can choose the wrong order."], "caution": "The crystal's structure or ground state is in some doubt; see the notes after the results.", "values": {"plasma_frequency_eV": 2.34, "rms_fermi_velocity_1e5_m_per_s": 2.15, "resistivity_times_mean_free_path_1e-16_ohm_m2": 21.4, "lowest_plasma_frequency_eV": 1.71, "highest_plasma_frequency_eV": 2.73, "resistivity_times_mean_free_path_along_best_axis_1e-16_ohm_m2": 16.7, "resistivity_times_mean_free_path_along_worst_axis_1e-16_ohm_m2": 34.3}, "structure": {"cell": {"a": 8.398, "b": 3.78, "c": 8.045, "beta": 107.07}, "sites": [["V", "4i", 0.3285, 0, 0.7752], ["Pd", "4i", 0.0097, 0, 0.3347], ["Pd", "4i", 0.3355, 0, 0.1114], ["Cu", "2a", 0, 0, 0], ["Cu", "4i", 0.335, 0, 0.4489]], "relaxed_in": "r²SCAN", "starting_structure": "a calculated one from the Alexandria database"}, "ground_state": {"method": "r²SCAN", "program": "dft", "energy_above_hull_meV_per_atom": 30, "magnetic_order": "antiferromagnetic"}, "notes_on_the_results": {"notes": ["The plasma frequency is 2.73 eV at 18° from the normal to the ab plane, 2.47 along b and 1.71 at 18° from a, with a root mean square of 2.34. On their own k-mesh, these sums have 0.62 states per eV and atom at the Fermi level.", "The resistivity times λ is 16.7 × 10⁻¹⁶ Ω m² at 19° from the normal to the ab plane, 19.5 along b and 34.3 at 19° from a, with a harmonic mean of 21.4.", "The remaining notes are on the crystal's structure and ground state.", "In its magnetic order, a distortion strains the crystal by up to 0.2% and shifts atoms by up to 0.01 Å, which is averaged out in the structure that is given."]}, "run_times": {"this_property": ["r²SCAN single point with band energies, 65 runs (18 atoms, 480 k-points, spin-polarised): from 64 s (bands at 152 k-points) to 2.4 min (bands at 275 k-points) on 16 vCPUs (AMD EPYC), summing to 2.1 h.", "BoltzTraP2, band interpolation and Boltzmann transport, 3 runs (18 atoms): from 6 s (18 bands, 152 irreducible k-points) to 14 s (20 bands, 1,204 irreducible k-points) on 4 vCPUs (AMD EPYC), summing to 27 s.", "BoltzTraP2, band interpolation and Boltzmann transport, 2 runs (18 atoms, 20 bands): 30 s (3,362 irreducible k-points) and 4.0 min (9,882 irreducible k-points) on 32 vCPUs (AMD EPYC).", "Together these used 36 vCPU-hours."]}}